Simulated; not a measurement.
{"formula": "Mo3Te2Se2S2", "space_group": "P3m1", "property": "Seebeck coefficient against doping and temperature", "of": {"carriers": "electrons"}, "method": {"name": "Boltzmann equation at a constant relaxation time, on r²SCAN's bands with spin–orbit coupling and without rVV10", "program": "The DFT code and BoltzTraP2 26.3.1", "known_error": "In our tests on six undoped semimetals at 300 K, it had the wrong sign in four, and missed the measured coefficients by 9 to 177 μV/K. In later tests with the DFT code on ScAs and WSi₂, whose bands overlap by over 1 eV, it had the right signs, and missed their small coefficients by up to 7 μV/K. In our tests on 18 doped crystals with gaps under 1 eV in r²SCAN, it missed 76 measured coefficients by 24 μV/K in the median, and nine in ten by under 100. Our checks add no k-points between the lines that a note describes, so a value can occasionally be off by several times what they show, above all where many bands cross near an edge, as in a supercell."}, "notes": ["Each mass is that of one parabolic band with as many electrons and the same conductivity or Seebeck coefficient. Those are of the electrons alone, and count the undoped crystal's own among them.", "While one sign of carrier conducts, the coefficient depends on how the relaxation time changes with energy, and not on its length. The second set of values has scattering in proportion to the density of states, which in doped crystals missed measurements by more, nearly always falling short, and sometimes had the wrong sign. Among undoped semimetals it had the measured sign in CoSi, NbP, NbAs, TaAs and ScAs, but on r²SCAN's bands not in Fe₂VAl.", "Doping only moves the Fermi level in the static crystal's bands, which is crude at 10²¹ per cm³. Phonon drag and polarons are left out, and whether the crystal can be so doped or so heated isn't calculated."], "caution": "Some of these results are doubtful; see the notes after them.", "values": {"net_doping_per_cm3": [1e+18, 1e+19, 1e+20, 1e+21], "seebeck_coefficient_microvolt_per_K": {"300 K": [23, 20, -16, -12], "600 K": [10, 8, -15, -23], "900 K": [-1, -2, -16, -34]}, "seebeck_coefficient_with_scattering_by_density_of_states_microvolt_per_K": {"300 K": [-61, -62, -61, 2], "600 K": [-66, -66, -64, 6], "900 K": [-66, -66, -62, 6]}, "seebeck_coefficient_by_axis_microvolt_per_K": {"a": {"300 K": [23, 20, -16, -12], "600 K": [10, 8, -15, -23], "900 K": [-1, -2, -16, -34]}, "c": {"300 K": [null, null, null, null], "600 K": [null, null, null, null], "900 K": [null, null, null, null]}}, "conductivity_over_relaxation_time_1e18_per_ohm_m_s": {"300 K": [7.2, 7.2, 7.2, 25], "600 K": [9.9, 9.9, 10, 25], "900 K": [12, 12, 13, 23]}, "conductivity_over_relaxation_time_by_axis_1e18_per_ohm_m_s": {"a": {"300 K": [11, 11, 11, 38], "600 K": [15, 15, 15, 37], "900 K": [19, 19, 19, 35]}, "c": {"300 K": [null, null, null, null], "600 K": [null, null, null, null], "900 K": [null, null, null, null]}}, "undoped_seebeck_coefficient_microvolt_per_K": {"300 K": 23, "600 K": 10, "900 K": -1}, "undoped_seebeck_coefficient_with_scattering_by_density_of_states_microvolt_per_K": {"300 K": -61, "600 K": -66, "900 K": -66}, "undoped_seebeck_coefficient_by_axis_microvolt_per_K": {"a": {"300 K": 23, "600 K": 10, "900 K": -1}, "c": {"300 K": null, "600 K": null, "900 K": null}}, "undoped_conductivity_over_relaxation_time_1e18_per_ohm_m_s": {"300 K": 7.2, "600 K": 9.9, "900 K": 12}, "undoped_conductivity_over_relaxation_time_by_axis_1e18_per_ohm_m_s": {"a": {"300 K": 11, "600 K": 15, "900 K": 19}, "c": {"300 K": null, "600 K": null, "900 K": null}}, "undoped_carriers_of_each_sign_per_cm3": {"300 K": 9.2e+19, "600 K": 1.5e+20, "900 K": 2.2e+20}, "fermi_level_above_the_conduction_band_bottom_eV": {"300 K": [0.06, 0.06, 0.08, 0.45], "600 K": [0.08, 0.08, 0.11, 0.44], "900 K": [0.1, 0.1, 0.13, 0.42]}, "conductivity_mass_in_electron_masses": {"300 K": [0.63, 0.63, 0.65, 1.1], "600 K": [0.7, 0.7, 0.72, 1.1], "900 K": [0.79, 0.79, 0.81, 1.2]}, "seebeck_mass_in_electron_masses": {"300 K": [0.78, 0.77, 0.71, 0.39], "600 K": [0.65, 0.65, 0.63, 0.38], "900 K": [0.59, 0.59, 0.57, 0.41]}, "highest_power_factor_over_relaxation_time_1e10_W_per_m_K2_s": {"300 K": 1.5, "600 K": 3.0, "900 K": 3.8}, "doping_at_that_power_factor_per_cm3": {"300 K": 3e+20, "600 K": 4e+20, "900 K": 6e+20}, "seebeck_coefficient_at_that_power_factor_microvolt_per_K": {"300 K": -38, "600 K": -45, "900 K": -46}, "overlap_of_these_bands_eV": 0.06}, "structure": {"cell": {"a": 3.329, "c": 20.526}, "sites": [["Mo", "1a", 0, 0, 0], ["Mo", "1a", 0, 0, 0.3675], ["Mo", "1b", "1/3", "2/3", 0.6747], ["Te", "1b", "1/3", "2/3", 0.0916], ["Te", "1b", "1/3", "2/3", 0.9083], ["Se", "1b", "1/3", "2/3", 0.2872], ["Se", "1b", "1/3", "2/3", 0.4479], ["S", "1a", 0, 0, 0.6012], ["S", "1a", 0, 0, 0.7482]], "relaxed_in": "r²SCAN+rVV10", "starting_structure": "a calculated one from the Alexandria database"}, "ground_state": {"method": "r²SCAN+rVV10", "program": "dft", "energy_above_hull_meV_per_atom": 67, "magnetic_order": "none"}, "notes_on_the_results": {"notes": ["The undoped crystal's own electrons and holes change the coefficient by 10 μV/K or more up to 10²⁰ per cm³ at 300 K, up to 10²⁰ at 600 K and up to 10²⁰ at 900 K, and the second set's often at heavier doping and lower temperature too. Those values, of which some even have their sign reversed, hang on the overlap, and on giving electrons and holes the same relaxation time. r²SCAN can close a real gap. HSE06 gives these bands no gap.", "The bands have an overlap of 0.06 eV, against a gap or overlap of under 0.05 eV without spin–orbit coupling. A narrow gap or an overlap can change much with the method, and these results with it.", "The sums count the calculated bands' states within 1.2 eV of the band edges, with BoltzTraP2's limit on the Fermi function's argument (fd._FD_XMAX) set to 60. For the second set, our script finds the mean squared velocity at each energy in bins of 0.005 meV, on up to eight randomly shifted k-meshes.", "BoltzTraP2 interpolated the bands from 515 k-points that symmetry leaves distinct, and misses further points near the edges by about 4 meV. The crystal's lattice planes lie up to 20.5 Å apart, so each k-point near a band edge was put on a line of 16 across the zone, at right angles to those planes. As a check, the sums were repeated with lines of half as many, and with a Fourier series that is smoother from one line to the next, and on a coarser mesh of the interpolated bands, each time with other random shifts. That changes the given tables of Seebeck coefficients and conductivities by 5% or less, with a coefficient's size taken as at least 86 μV/K and at most 500. Any that it changes by over 5%, or doesn't give, is null, as is an axis's coefficient wherever its conductivity is. So is any mass or power factor that rests on one, or itself changes by over 10%, or whose best doping isn't settled.", "If the real crystal has a gap, even HSE06 may leave it too narrow or closed, since the structure was relaxed without one, which can move the bonds that set it.", "The undoped values hang on the overlap, and the coefficient above all on the assumption that electrons and holes have the same relaxation time. At 300 and 600 K the two sets disagree even in its sign, so the bands alone don't settle it.", "The values without an axis are for grains of all orientations side by side. It can conduct under 5% as well along c as it does at best, so the coefficient there is of little use, and a few carriers of the other sign can set it.", "The highest power factor is sought among the dopings of 10¹⁷ to 10²¹ per cm³ that give the coefficient the carriers' own sign, and leave the Fermi level within 0.5 eV of the overlap. At 300, 600 and 900 K its coefficient is under 100 μV/K in size, so the carriers' own conduction of heat would leave a poor thermoelectric.", "The remaining notes are on the crystal's structure and ground state.", "The ground state's bands, in r²SCAN+rVV10, touch or overlap only slightly, and that functional can close a real gap."]}, "run_times": {"this_property": ["r²SCAN single point, 3 runs (9 atoms): from 12 s (98 k-points) to 31 s (450 k-points) on 4 vCPUs (Intel Xeon), summing to 65 s.", "r²SCAN single point with band energies, 2 runs (9 atoms, 288 k-points): 17 s (bands at 172 k-points) and 60 s (bands at 481 k-points) on 16 vCPUs (Intel Xeon).", "r²SCAN single point with band energies, 2 runs (9 atoms, 288 k-points): 22 s (bands at 11 k-points) and 31 s (bands at 54 k-points) on 4 vCPUs (Intel Xeon).", "r²SCAN+SOC single point with band energies, 3 runs (9 atoms, 294 k-points): from 48 s (bands at 79 k-points) to 56 s (bands at 97 k-points) on 16 vCPUs (Intel Xeon), summing to 2.6 min.", "r²SCAN+SOC single point with band energies, 2 runs (9 atoms, 294 k-points): 4.9 min (bands at 174 k-points) and 6.0 min (bands at 175 k-points) on 4 vCPUs (Intel Xeon).", "BoltzTraP2, band interpolation and Boltzmann transport, 4 runs (9 atoms, 16 bands): from 31 s (263 irreducible k-points) to 2.2 min (515 irreducible k-points) on 4 vCPUs (AMD EPYC), summing to 5.8 min.", "Together these used 2.3 vCPU-hours."]}}